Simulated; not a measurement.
{"formula": "SrCuP2O7", "space_group": "P2_1/c", "property": "infrared spectrum", "method": {"name": "r²SCAN, from the harmonic vibrations at Γ and the Born charges, with those charges from Berry phases, and with the electronic permittivity in HSE06", "program": "dft", "known_error": "In our tests of r²SCAN on 200 measured infrared and Raman lines of 41 crystals, half of the frequencies were within 1.6% and nine in ten within 7%, soft ones worst, but no intensity was compared with a measurement; none of those tests was on a magnet."}, "notes": ["In our tests HSE06's electronic permittivity was 5% below the measured one in MnO, and 7 to 25% below PBEsol+U's in four oxides.", "By symmetry, the optical modes are 33Ag + 33Bg, seen in Raman spectra alone; and 32Au + 31Bu, seen in infrared spectra alone.", "Only a few kinds of bond are examined in naming a mode's motion, so it may also stretch others.", "The lines are at their harmonic, transverse frequencies. Stability away from Γ wasn't calculated. Intensities are areas, averaged over directions and for a mole of the formula as it's written. A relative one has the largest as 100, and is null where symmetry forbids the line. Brackets give the direction of the field that is absorbed. Only the main shares of the kinetic energy are given.", "The remaining notes are on the crystal's structure and ground state.", "r²SCAN can choose the wrong magnetic order, or give one to a crystal that really has none."], "caution": "Some of these results are doubtful; see the notes after them.", "structure": {"cell": {"a": 5.417, "b": 8.116, "c": 13.504, "beta": 112.93}, "sites": [["Sr", "4e", 0.006, 0.1534, 0.218], ["Cu", "4e", 0.3241, 0.6451, 0.6137], ["P", "4e", 0.331, 0.1928, 0.0115], ["P", "4e", 0.404, 0.0377, 0.6597], ["O", "4e", 0.119, 0.1736, 0.9], ["O", "4e", 0.1757, 0.0606, 0.6957], ["O", "4e", 0.2747, 0.0939, 0.0978], ["O", "4e", 0.3165, 0.1166, 0.5424], ["O", "4e", 0.3381, 0.6253, 0.7663], ["O", "4e", 0.3793, 0.6628, 0.4778], ["O", "4e", 0.4784, 0.6401, 0.1504]], "relaxed_in": "r²SCAN", "starting_structure": "a measured one from the Crystallography Open Database"}, "values": {"infrared_active_lines": 63, "strongest_line_cm-1": 928, "its_intensity_km_per_mol": 763, "total_intensity_km_per_mol": 7473, "highest_polar_longitudinal_frequency_cm-1": 1213, "lines": [{"frequency_cm-1": 66, "symmetry": "Ag", "relative_intensity": null, "raman_active": true, "kinetic_energy": "Sr 62%, O 19%"}, {"frequency_cm-1": 78, "symmetry": "Bg", "relative_intensity": null, "raman_active": true, "kinetic_energy": "Sr 38%, O 27%, Cu 22%"}, {"frequency_cm-1": 90, "symmetry": "Au (∥ b)", "relative_intensity": 0, "raman_active": false, "kinetic_energy": "Cu 46%, O 34%"}, {"frequency_cm-1": 95, "symmetry": "Ag", "relative_intensity": null, "raman_active": true, "kinetic_energy": "Sr 61%, O 18%, Cu 18%"}, {"frequency_cm-1": 99, "symmetry": "Bu (⊥ b)", "relative_intensity": 0, "raman_active": false, "kinetic_energy": "O 42%, Cu 31%, P 24%", "motion": "shifts P₂O₇ groups"}, {"frequency_cm-1": 101, "symmetry": "Au (∥ b)", "relative_intensity": 3, "raman_active": false, "kinetic_energy": "Sr 78%"}, {"frequency_cm-1": 105, "symmetry": "Au (∥ b)", "relative_intensity": 2, "raman_active": false, "kinetic_energy": "Sr 55%, O 26%, Cu 16%"}, {"frequency_cm-1": 108, "symmetry": "Ag", "relative_intensity": null, "raman_active": true, "kinetic_energy": "O 38%, Sr 34%, Cu 18%"}, {"frequency_cm-1": 110, "symmetry": "Bg", "relative_intensity": null, "raman_active": true, "kinetic_energy": "Cu 34%, Sr 33%, O 29%"}, {"frequency_cm-1": 116, "symmetry": "Ag", "relative_intensity": null, "raman_active": true, "kinetic_energy": "Cu 46%, O 38%"}, {"frequency_cm-1": 117, "symmetry": "Bg", "relative_intensity": null, "raman_active": true, "kinetic_energy": "Sr 49%, O 33%"}, {"frequency_cm-1": 118, "symmetry": "Bu (⊥ b)", "relative_intensity": 6, "raman_active": false, "kinetic_energy": "Sr 63%"}, {"frequency_cm-1": 124, "symmetry": "Au (∥ b)", "relative_intensity": 0, "raman_active": false, "kinetic_energy": "Sr 75%, Cu 17%"}, {"frequency_cm-1": 125, "symmetry": "Bg", "relative_intensity": null, "raman_active": true, "kinetic_energy": "O 41%, Sr 35%, Cu 16%"}, {"frequency_cm-1": 125, "symmetry": "Ag", "relative_intensity": null, "raman_active": true, "kinetic_energy": "Sr 71%, O 17%"}, {"frequency_cm-1": 131, "symmetry": "Ag", "relative_intensity": null, "raman_active": true, "kinetic_energy": "O 46%, Sr 22%, P 17%"}, {"frequency_cm-1": 133, "symmetry": "Bu (⊥ b)", "relative_intensity": 1, "raman_active": false, "kinetic_energy": "O 40%, Sr 30%, Cu 19%"}, {"frequency_cm-1": 134, "symmetry": "Bg", "relative_intensity": null, "raman_active": true, "kinetic_energy": "Cu 34%, Sr 33%, O 25%"}, {"frequency_cm-1": 135, "symmetry": "Au (∥ b)", "relative_intensity": 0, "raman_active": false, "kinetic_energy": "Cu 40%, O 37%, Sr 16%"}, {"frequency_cm-1": 138, "symmetry": "Ag", "relative_intensity": null, "raman_active": true, "kinetic_energy": "O 40%, Cu 31%, P 16%"}, {"frequency_cm-1": 144, "symmetry": "Bu (⊥ b)", "relative_intensity": 0, "raman_active": false, "kinetic_energy": "O 52%, Sr 28%"}, {"frequency_cm-1": 150, "symmetry": "Bg", "relative_intensity": null, "raman_active": true, "kinetic_energy": "O 60%, P 17%, Sr 16%"}, {"frequency_cm-1": 153, "symmetry": "Au (∥ b)", "relative_intensity": 0, "raman_active": false, "kinetic_energy": "O 75%, P 24%", "motion": "shifts P₂O₇ groups"}, {"frequency_cm-1": 153, "symmetry": "Bu (⊥ b)", "relative_intensity": 4, "raman_active": false, "kinetic_energy": "Sr 40%, O 35%, Cu 19%"}, {"frequency_cm-1": 161, "symmetry": "Au (∥ b)", "relative_intensity": 0, "raman_active": false, "kinetic_energy": "O 61%"}, {"frequency_cm-1": 161, "symmetry": "Bg", "relative_intensity": null, "raman_active": true, "kinetic_energy": "O 34%, Sr 29%, Cu 24%"}, {"frequency_cm-1": 163, "symmetry": "Bu (⊥ b)", "relative_intensity": 25, "raman_active": false, "kinetic_energy": "O 33%, Sr 29%, Cu 29%"}, {"frequency_cm-1": 167, "symmetry": "Ag", "relative_intensity": null, "raman_active": true, "kinetic_energy": "O 55%, Cu 32%"}, {"frequency_cm-1": 172, "symmetry": "Bg", "relative_intensity": null, "raman_active": true, "kinetic_energy": "O 61%, P 16%"}, {"frequency_cm-1": 177, "symmetry": "Au (∥ b)", "relative_intensity": 0, "raman_active": false, "kinetic_energy": "O 61%, Cu 27%"}, {"frequency_cm-1": 180, "symmetry": "Bg", "relative_intensity": null, "raman_active": true, "kinetic_energy": "O 54%, P 20%, Cu 15%"}, {"frequency_cm-1": 181, "symmetry": "Bu (⊥ b)", "relative_intensity": 9, "raman_active": false, "kinetic_energy": "O 62%, Sr 29%"}, {"frequency_cm-1": 182, "symmetry": "Ag", "relative_intensity": null, "raman_active": true, "kinetic_energy": "O 75%, P 20%", "motion": "turns P₂O₇ groups"}, {"frequency_cm-1": 188, "symmetry": "Ag", "relative_intensity": null, "raman_active": true, "kinetic_energy": "O 62%, Cu 18%", "motion": "turns P₂O₇ groups"}, {"frequency_cm-1": 192, "symmetry": "Au (∥ b)", "relative_intensity": 1, "raman_active": false, "kinetic_energy": "O 80%, P 18%"}, {"frequency_cm-1": 198, "symmetry": "Bg", "relative_intensity": null, "raman_active": true, "kinetic_energy": "O 61%, Sr 22%"}, {"frequency_cm-1": 203, "symmetry": "Ag", "relative_intensity": null, "raman_active": true, "kinetic_energy": "O 77%", "motion": "bends P₂O₇ groups"}, {"frequency_cm-1": 203, "symmetry": "Bu (⊥ b)", "relative_intensity": 5, "raman_active": false, "kinetic_energy": "O 85%", "motion": "bends P₂O₇ groups"}, {"frequency_cm-1": 210, "symmetry": "Au (∥ b)", "relative_intensity": 9, "raman_active": false, "kinetic_energy": "O 62%, Sr 17%"}, {"frequency_cm-1": 215, "symmetry": "Bg", "relative_intensity": null, "raman_active": true, "kinetic_energy": "O 56%, Cu 23%"}, {"frequency_cm-1": 217, "symmetry": "Au (∥ b)", "relative_intensity": 0, "raman_active": false, "kinetic_energy": "O 72%, P 23%", "motion": "turns P₂O₇ groups"}, {"frequency_cm-1": 218, "symmetry": "Bu (⊥ b)", "relative_intensity": 1, "raman_active": false, "kinetic_energy": "O 72%, P 18%", "motion": "turns P₂O₇ groups"}, {"frequency_cm-1": 229, "symmetry": "Ag", "relative_intensity": null, "raman_active": true, "kinetic_energy": "O 76%"}, {"frequency_cm-1": 239, "symmetry": "Bg", "relative_intensity": null, "raman_active": true, "kinetic_energy": "O 60%, Cu 20%"}, {"frequency_cm-1": 240, "symmetry": "Bu (⊥ b)", "relative_intensity": 3, "raman_active": false, "kinetic_energy": "O 60%, Cu 24%"}, {"frequency_cm-1": 248, "symmetry": "Bg", "relative_intensity": null, "raman_active": true, "kinetic_energy": "O 64%, Cu 27%"}, {"frequency_cm-1": 253, "symmetry": "Bu (⊥ b)", "relative_intensity": 0, "raman_active": false, "kinetic_energy": "O 81%", "motion": "bends P₂O₇ groups"}, {"frequency_cm-1": 261, "symmetry": "Ag", "relative_intensity": null, "raman_active": true, "kinetic_energy": "O 53%, Cu 29%"}, {"frequency_cm-1": 263, "symmetry": "Au (∥ b)", "relative_intensity": 0, "raman_active": false, "kinetic_energy": "O 71%, P 16%"}, {"frequency_cm-1": 279, "symmetry": "Bu (⊥ b)", "relative_intensity": 17, "raman_active": false, "kinetic_energy": "O 49%, Cu 36%"}, {"frequency_cm-1": 293, "symmetry": "Bg", "relative_intensity": null, "raman_active": true, "kinetic_energy": "O 78%"}, {"frequency_cm-1": 299, "symmetry": "Au (∥ b)", "relative_intensity": 13, "raman_active": false, "kinetic_energy": "O 64%, Cu 28%", "motion": "bends P₂O₇ groups"}, {"frequency_cm-1": 303, "symmetry": "Ag", "relative_intensity": null, "raman_active": true, "kinetic_energy": "O 62%, Cu 32%"}, {"frequency_cm-1": 315, "symmetry": "Ag", "relative_intensity": null, "raman_active": true, "kinetic_energy": "O 85%", "motion": "bends P₂O₇ groups"}, {"frequency_cm-1": 321, "symmetry": "Bu (⊥ b)", "relative_intensity": 2, "raman_active": false, "kinetic_energy": "O 64%, Cu 27%", "motion": "bends P₂O₇ groups"}, {"frequency_cm-1": 327, "symmetry": "Au (∥ b)", "relative_intensity": 6, "raman_active": false, "kinetic_energy": "O 63%, Cu 31%", "motion": "bends P₂O₇ groups"}, {"frequency_cm-1": 332, "symmetry": "Bg", "relative_intensity": null, "raman_active": true, "kinetic_energy": "O 80%", "motion": "bends P₂O₇ groups"}, {"frequency_cm-1": 338, "symmetry": "Ag", "relative_intensity": null, "raman_active": true, "kinetic_energy": "O 78%, P 19%", "motion": "bends P₂O₇ groups"}, {"frequency_cm-1": 339, "symmetry": "Au (∥ b)", "relative_intensity": 1, "raman_active": false, "kinetic_energy": "O 85%", "motion": "bends P₂O₇ groups"}, {"frequency_cm-1": 350, "symmetry": "Bg", "relative_intensity": null, "raman_active": true, "kinetic_energy": "O 72%, P 16%", "motion": "bends P₂O₇ groups"}, {"frequency_cm-1": 359, "symmetry": "Au (∥ b)", "relative_intensity": 0, "raman_active": false, "kinetic_energy": "O 82%", "motion": "bends P₂O₇ groups"}, {"frequency_cm-1": 366, "symmetry": "Bu (⊥ b)", "relative_intensity": 3, "raman_active": false, "kinetic_energy": "O 81%", "motion": "bends P₂O₇ groups"}, {"frequency_cm-1": 371, "symmetry": "Bu (⊥ b)", "relative_intensity": 0, "raman_active": false, "kinetic_energy": "O 86%", "motion": "bends P₂O₇ groups"}, {"frequency_cm-1": 381, "symmetry": "Ag", "relative_intensity": null, "raman_active": true, "kinetic_energy": "O 87%", "motion": "bends P₂O₇ groups"}, {"frequency_cm-1": 386, "symmetry": "Au (∥ b)", "relative_intensity": 0, "raman_active": false, "kinetic_energy": "O 80%", "motion": "bends P₂O₇ groups"}, {"frequency_cm-1": 391, "symmetry": "Bg", "relative_intensity": null, "raman_active": true, "kinetic_energy": "O 79%", "motion": "bends P₂O₇ groups"}, {"frequency_cm-1": 394, "symmetry": "Ag", "relative_intensity": null, "raman_active": true, "kinetic_energy": "O 82%", "motion": "bends P₂O₇ groups"}, {"frequency_cm-1": 409, "symmetry": "Bg", "relative_intensity": null, "raman_active": true, "kinetic_energy": "O 83%", "motion": "bends P₂O₇ groups"}, {"frequency_cm-1": 410, "symmetry": "Bu (⊥ b)", "relative_intensity": 0, "raman_active": false, "kinetic_energy": "O 88%", "motion": "bends P₂O₇ groups"}, {"frequency_cm-1": 419, "symmetry": "Au (∥ b)", "relative_intensity": 1, "raman_active": false, "kinetic_energy": "O 93%", "motion": "bends P₂O₇ groups"}, {"frequency_cm-1": 423, "symmetry": "Bu (⊥ b)", "relative_intensity": 3, "raman_active": false, "kinetic_energy": "O 81%, P 17%", "motion": "bends P₂O₇ groups"}, {"frequency_cm-1": 434, "symmetry": "Ag", "relative_intensity": null, "raman_active": true, "kinetic_energy": "O 94%", "motion": "bends P₂O₇ groups"}, {"frequency_cm-1": 438, "symmetry": "Bg", "relative_intensity": null, "raman_active": true, "kinetic_energy": "O 91%", "motion": "bends P₂O₇ groups"}, {"frequency_cm-1": 491, "symmetry": "Ag", "relative_intensity": null, "raman_active": true, "kinetic_energy": "O 88%", "motion": "bends P₂O₇ groups"}, {"frequency_cm-1": 494, "symmetry": "Bu (⊥ b)", "relative_intensity": 19, "raman_active": false, "kinetic_energy": "O 90%", "motion": "bends P₂O₇ groups"}, {"frequency_cm-1": 498, "symmetry": "Bg", "relative_intensity": null, "raman_active": true, "kinetic_energy": "O 94%", "motion": "bends P₂O₇ groups"}, {"frequency_cm-1": 500, "symmetry": "Au (∥ b)", "relative_intensity": 22, "raman_active": false, "kinetic_energy": "O 86%", "motion": "bends P₂O₇ groups"}, {"frequency_cm-1": 506, "symmetry": "Bu (⊥ b)", "relative_intensity": 32, "raman_active": false, "kinetic_energy": "O 63%, P 36%", "motion": "bends P₂O₇ groups"}, {"frequency_cm-1": 516, "symmetry": "Au (∥ b)", "relative_intensity": 35, "raman_active": false, "kinetic_energy": "O 59%, P 40%", "motion": "bends P₂O₇ groups"}, {"frequency_cm-1": 526, "symmetry": "Bg", "relative_intensity": null, "raman_active": true, "kinetic_energy": "O 74%, P 26%", "motion": "bends P₂O₇ groups"}, {"frequency_cm-1": 528, "symmetry": "Ag", "relative_intensity": null, "raman_active": true, "kinetic_energy": "O 67%, P 32%", "motion": "bends P₂O₇ groups"}, {"frequency_cm-1": 529, "symmetry": "Au (∥ b)", "relative_intensity": 18, "raman_active": false, "kinetic_energy": "O 77%, P 22%", "motion": "bends P₂O₇ groups"}, {"frequency_cm-1": 530, "symmetry": "Bg", "relative_intensity": null, "raman_active": true, "kinetic_energy": "O 82%, P 18%", "motion": "bends P₂O₇ groups"}, {"frequency_cm-1": 534, "symmetry": "Ag", "relative_intensity": null, "raman_active": true, "kinetic_energy": "O 74%, P 26%", "motion": "bends P₂O₇ groups"}, {"frequency_cm-1": 535, "symmetry": "Bu (⊥ b)", "relative_intensity": 17, "raman_active": false, "kinetic_energy": "O 75%, P 25%", "motion": "bends P₂O₇ groups"}, {"frequency_cm-1": 549, "symmetry": "Ag", "relative_intensity": null, "raman_active": true, "kinetic_energy": "O 75%, P 21%", "motion": "bends P₂O₇ groups"}, {"frequency_cm-1": 553, "symmetry": "Bu (⊥ b)", "relative_intensity": 1, "raman_active": false, "kinetic_energy": "O 80%, P 18%", "motion": "bends P₂O₇ groups"}, {"frequency_cm-1": 554, "symmetry": "Au (∥ b)", "relative_intensity": 2, "raman_active": false, "kinetic_energy": "O 85%", "motion": "bends P₂O₇ groups"}, {"frequency_cm-1": 567, "symmetry": "Bg", "relative_intensity": null, "raman_active": true, "kinetic_energy": "O 71%, P 27%", "motion": "bends P₂O₇ groups"}, {"frequency_cm-1": 583, "symmetry": "Bu (⊥ b)", "relative_intensity": 14, "raman_active": false, "kinetic_energy": "O 81%, P 18%", "motion": "bends P₂O₇ groups"}, {"frequency_cm-1": 588, "symmetry": "Ag", "relative_intensity": null, "raman_active": true, "kinetic_energy": "O 79%, P 20%", "motion": "bends P₂O₇ groups"}, {"frequency_cm-1": 590, "symmetry": "Bg", "relative_intensity": null, "raman_active": true, "kinetic_energy": "O 77%, P 19%", "motion": "bends P₂O₇ groups"}, {"frequency_cm-1": 591, "symmetry": "Au (∥ b)", "relative_intensity": 1, "raman_active": false, "kinetic_energy": "O 78%, P 20%", "motion": "bends P₂O₇ groups"}, {"frequency_cm-1": 620, "symmetry": "Ag", "relative_intensity": null, "raman_active": true, "kinetic_energy": "O 75%, P 22%", "motion": "bends P₂O₇ groups"}, {"frequency_cm-1": 626, "symmetry": "Au (∥ b)", "relative_intensity": 1, "raman_active": false, "kinetic_energy": "O 73%, P 25%", "motion": "bends P₂O₇ groups"}, {"frequency_cm-1": 632, "symmetry": "Bu (⊥ b)", "relative_intensity": 4, "raman_active": false, "kinetic_energy": "O 77%, P 20%", "motion": "bends P₂O₇ groups"}, {"frequency_cm-1": 634, "symmetry": "Bg", "relative_intensity": null, "raman_active": true, "kinetic_energy": "O 76%, P 20%", "motion": "bends P₂O₇ groups"}, {"frequency_cm-1": 734, "symmetry": "Bu (⊥ b)", "relative_intensity": 9, "raman_active": false, "kinetic_energy": "O 51%, P 49%", "motion": "stretches P–O symmetrically"}, {"frequency_cm-1": 735, "symmetry": "Au (∥ b)", "relative_intensity": 9, "raman_active": false, "kinetic_energy": "O 55%, P 45%", "motion": "stretches P–O symmetrically"}, {"frequency_cm-1": 755, "symmetry": "Bg", "relative_intensity": null, "raman_active": true, "kinetic_energy": "O 58%, P 42%", "motion": "stretches P–O symmetrically"}, {"frequency_cm-1": 758, "symmetry": "Ag", "relative_intensity": null, "raman_active": true, "kinetic_energy": "O 58%, P 42%", "motion": "stretches P–O symmetrically"}, {"frequency_cm-1": 919, "symmetry": "Bu (⊥ b)", "relative_intensity": 60, "raman_active": false, "kinetic_energy": "O 81%, P 19%", "motion": "stretches P–O"}, {"frequency_cm-1": 921, "symmetry": "Ag", "relative_intensity": null, "raman_active": true, "kinetic_energy": "O 79%, P 21%", "motion": "stretches P–O"}, {"frequency_cm-1": 928, "symmetry": "Au (∥ b)", "relative_intensity": 100, "raman_active": false, "kinetic_energy": "O 81%, P 19%", "motion": "stretches P–O"}, {"frequency_cm-1": 941, "symmetry": "Bg", "relative_intensity": null, "raman_active": true, "kinetic_energy": "O 77%, P 23%", "motion": "stretches P–O"}, {"frequency_cm-1": 987, "symmetry": "Ag", "relative_intensity": null, "raman_active": true, "kinetic_energy": "O 92%", "motion": "stretches P–O"}, {"frequency_cm-1": 990, "symmetry": "Bg", "relative_intensity": null, "raman_active": true, "kinetic_energy": "O 92%", "motion": "stretches P–O antisymmetrically"}, {"frequency_cm-1": 995, "symmetry": "Bu (⊥ b)", "relative_intensity": 24, "raman_active": false, "kinetic_energy": "O 94%", "motion": "stretches P–O"}, {"frequency_cm-1": 997, "symmetry": "Au (∥ b)", "relative_intensity": 38, "raman_active": false, "kinetic_energy": "O 91%", "motion": "stretches P–O"}, {"frequency_cm-1": 1008, "symmetry": "Au (∥ b)", "relative_intensity": 11, "raman_active": false, "kinetic_energy": "O 70%, P 30%", "motion": "stretches P–O"}, {"frequency_cm-1": 1010, "symmetry": "Ag", "relative_intensity": null, "raman_active": true, "kinetic_energy": "O 59%, P 41%", "motion": "stretches P–O antisymmetrically"}, {"frequency_cm-1": 1010, "symmetry": "Bu (⊥ b)", "relative_intensity": 60, "raman_active": false, "kinetic_energy": "O 74%, P 26%", "motion": "stretches P–O"}, {"frequency_cm-1": 1013, "symmetry": "Bg", "relative_intensity": null, "raman_active": true, "kinetic_energy": "O 58%, P 42%", "motion": "stretches P–O antisymmetrically"}, {"frequency_cm-1": 1032, "symmetry": "Ag", "relative_intensity": null, "raman_active": true, "kinetic_energy": "O 65%, P 35%", "motion": "stretches P–O"}, {"frequency_cm-1": 1033, "symmetry": "Bu (⊥ b)", "relative_intensity": 90, "raman_active": false, "kinetic_energy": "O 61%, P 39%", "motion": "stretches P–O antisymmetrically"}, {"frequency_cm-1": 1039, "symmetry": "Bg", "relative_intensity": null, "raman_active": true, "kinetic_energy": "O 72%, P 28%", "motion": "stretches P–O"}, {"frequency_cm-1": 1050, "symmetry": "Au (∥ b)", "relative_intensity": 23, "raman_active": false, "kinetic_energy": "O 62%, P 38%", "motion": "stretches P–O antisymmetrically"}, {"frequency_cm-1": 1076, "symmetry": "Ag", "relative_intensity": null, "raman_active": true, "kinetic_energy": "O 72%, P 28%", "motion": "stretches P–O"}, {"frequency_cm-1": 1083, "symmetry": "Au (∥ b)", "relative_intensity": 46, "raman_active": false, "kinetic_energy": "O 69%, P 31%", "motion": "stretches P–O"}, {"frequency_cm-1": 1099, "symmetry": "Bg", "relative_intensity": null, "raman_active": true, "kinetic_energy": "O 64%, P 36%", "motion": "stretches P–O antisymmetrically"}, {"frequency_cm-1": 1107, "symmetry": "Bu (⊥ b)", "relative_intensity": 88, "raman_active": false, "kinetic_energy": "O 62%, P 37%", "motion": "stretches P–O antisymmetrically"}, {"frequency_cm-1": 1138, "symmetry": "Ag", "relative_intensity": null, "raman_active": true, "kinetic_energy": "O 59%, P 41%", "motion": "stretches P–O antisymmetrically"}, {"frequency_cm-1": 1141, "symmetry": "Bg", "relative_intensity": null, "raman_active": true, "kinetic_energy": "O 58%, P 42%", "motion": "stretches P–O antisymmetrically"}, {"frequency_cm-1": 1144, "symmetry": "Bu (⊥ b)", "relative_intensity": 64, "raman_active": false, "kinetic_energy": "O 58%, P 42%", "motion": "stretches P–O antisymmetrically"}, {"frequency_cm-1": 1157, "symmetry": "Au (∥ b)", "relative_intensity": 33, "raman_active": false, "kinetic_energy": "O 58%, P 42%", "motion": "stretches P–O antisymmetrically"}, {"frequency_cm-1": 1158, "symmetry": "Ag", "relative_intensity": null, "raman_active": true, "kinetic_energy": "O 59%, P 41%", "motion": "stretches P–O antisymmetrically"}, {"frequency_cm-1": 1168, "symmetry": "Bg", "relative_intensity": null, "raman_active": true, "kinetic_energy": "O 59%, P 41%", "motion": "stretches P–O antisymmetrically"}, {"frequency_cm-1": 1172, "symmetry": "Bu (⊥ b)", "relative_intensity": 33, "raman_active": false, "kinetic_energy": "O 59%, P 41%", "motion": "stretches P–O antisymmetrically"}, {"frequency_cm-1": 1193, "symmetry": "Au (∥ b)", "relative_intensity": 3, "raman_active": false, "kinetic_energy": "O 56%, P 44%", "motion": "stretches P–O antisymmetrically"}]}, "ground_state": {"method": "r²SCAN", "program": "dft", "energy_above_hull_meV_per_atom": 0, "magnetic_order": "antiferromagnetic"}, "notes_on_the_results": {"notes": ["The second strongest line, at 1033 cm⁻¹, is 90% as strong as the strongest, so a small error could make them change places.", "The Born charges, as means over directions and each element's atoms, are 2.59 for Sr, 2.05 for Cu, 3.66 for P and −1.71 for O. A line's dipole needn't follow from the mean Born charges, since their principal values run from 1.55 to 2.39 for Cu, from 3.02 to 4.42 for P and from −3.48 to −0.86 for O.", "The remaining notes are on the crystal's structure and ground state.", "Without a U, the gap in r²SCAN of a compound with moments on an open d shell can be several times too narrow."]}, "run_times": {"this_property": ["r²SCAN finite-difference Γ-point phonons with their ground state (44 atoms, 30 k-points, spin-polarised): 3.4 h on 16 vCPUs (AMD EPYC).", "r²SCAN single point with Berry-phase polarisation, 67 runs (44 atoms, 72 k-points, spin-polarised): 5.8 to 10 min each on 16 vCPUs, summing to 9.1 h.", "HSE06 single point (44 atoms, 12 k-points, spin-polarised): 1.8 min on 16 vCPUs (AMD EPYC).", "HSE06 DFPT permittivity and Born charges with their ground state (44 atoms, 12 k-points, spin-polarised): 51 min on 32 vCPUs (AMD EPYC).", "Together these used 227 vCPU-hours."]}}